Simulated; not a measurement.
{"formula": "Na4Ni7(PO4)6", "space_group": "Cm", "property": "Bader charges", "method": {"name": "r²SCAN+U (U = 2.4 eV on Ni), with Bader's analysis of the density", "program": "our DFT code", "known_error": "In our tests on over 100 crystals, our DFT code's and VASP's mean charges of an element differed by 0.01 e in the median, and by about 0.3 e at most, in perchlorates, where our DFT code's match a calculation with all the electrons."}, "notes": ["Sites are numbered by element in the order of the structure's list, and are given only where an element's atoms differ by 0.05 e or more.", "A Bader charge is not an oxidation state: in a salt it's usually smaller, and in an alloy it also counts how the atoms share the space.", "Our own script averages the atoms' charges, and gives any maximum of the density on a bond between two like atoms of a non-metal or metalloid to those atoms.", "The remaining notes are on the crystal's structure and ground state.", "In our tests on oxides of divalent Mn or Ni, the gap in r²SCAN with a U was mostly too narrow, by up to 1.8 eV.", "r²SCAN+U can choose the wrong magnetic order, or give one to a crystal that really has none."], "structure": {"cell": {"a": 10.624, "b": 13.968, "c": 6.443, "beta": 104.84}, "sites": [["Na", "2a", 0, 0, 0], ["Na", "2a", 0.3472, 0, 0.0617], ["Na", "4b", 0.1604, 0.3747, -0.0024], ["Ni", "2a", 0.2733, 0, 0.5393], ["Ni", "4b", 0.1034, 0.188, 0.7202], ["Ni", "4b", 0.2728, 0.3752, 0.5374], ["Ni", "4b", 0.4435, 0.194, 0.357], ["P", "2a", 0.5821, 0, 0.5739], ["P", "2a", 0.9605, 0, 0.4966], ["P", "4b", 0.1799, 0.1887, 0.2587], ["P", "4b", 0.3663, 0.1922, 0.8217], ["O", "2a", 0.0698, 0, 0.3873], ["O", "2a", 0.4744, 0, 0.6875], ["O", "2a", 0.7186, 0, 0.7384], ["O", "2a", 0.8211, 0, 0.3436], ["O", "4b", 0.0815, 0.41, 0.4312], ["O", "4b", 0.0851, 0.2029, 0.4005], ["O", "4b", 0.1048, 0.1696, 0.0294], ["O", "4b", 0.2691, 0.1072, 0.7514], ["O", "4b", 0.2695, 0.2804, 0.2884], ["O", "4b", 0.2732, 0.2813, 0.79], ["O", "4b", 0.2813, 0.1063, 0.3286], ["O", "4b", 0.4438, 0.1698, 0.0492], ["O", "4b", 0.4631, 0.2065, 0.6823], ["O", "4b", 0.463, 0.4116, 0.6464]], "relaxed_in": "r²SCAN+U (U = 2.4 eV on Ni)", "starting_structure": "a measured one from the Crystallography Open Database"}, "values": {"mean_charges_e": {"Na": 0.91, "Ni": 1.4, "P": 3.86, "O": -1.52}, "charges_of_unlike_sites_e": {"Ni1": 1.42, "Ni2": 1.4, "Ni3": 1.37, "Ni4": 1.41, "O1": -1.55, "O2": -1.55, "O3": -1.56, "O4": -1.54, "O5": -1.51, "O6": -1.51, "O7": -1.55, "O8": -1.51, "O9": -1.51, "O10": -1.51, "O11": -1.51, "O12": -1.55, "O13": -1.52, "O14": -1.5}, "mean_basin_volumes_Å3": {"Na": 9.5, "Ni": 8.9, "P": 2.8, "O": 14.2}}, "ground_state": {"method": "r²SCAN+U", "program": "our DFT code", "energy_above_hull_meV_per_atom": 2, "magnetic_order": "antiferromagnetic"}, "run_times": {"this_property": ["Our DFT code, r²SCAN+U single point with Bader charges (82 atoms, 48 k-points, spin-polarised): 7.1 min on 16 vCPUs (AMD EPYC)."]}}